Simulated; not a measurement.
{"material": "amorphous SiO₂/largely crystalline HfO₂ with an oxide layer of 75% Ga and 25% C", "family": "dipole layers between amorphous silica and largely crystalline hafnia", "design": {"dopant": "C", "codopant": "Ga", "share": 75}, "added_cations_1e14_per_cm2": {"C": 1.81, "Ga": 5.44}, "method": "Learned potentials made this structure. NEP89 quenched the two films, and PET-MAD relaxed them, and then, with every mass set to 25 u, melted the middle of the stack at 5000 K, held it at 3200 K for 4.5 ps, cooled it to 1400 K in 9 ps and then to 100 K, and relaxed it. r²SCAN at 500 eV (PAW, Γ point, dipole correction) then relaxed it for up to 12 steps, towards 0.12 eV/Å. Atoms tagged 0 stayed where the potentials put them, and those tagged 2 moved as one body. The undoped stacks' and crystalline oxides' values were calculated beforehand in the DFT code, with the same PAW files. A threshold shift is the vacuum step of a blank, which is the same stack with a layer of HfO₂, less this stack's. In trials with C alone, no chain of bonds joined the silica to the hafnia in 12 of 16 cells. The shift of such a cell is that of two separate faces with the oxide between them, and not of a bonded gate stack. About half of the carbon was free CO₂.", "check_against_measurements": "This method missed its check: for six elements, differences between mean shifts were 0.32 V off, where 0.25 was allowed and predicting no change gives 0.44. That supports a large change's direction, and not its size. The other quantities are unchecked. No measured shift was compared for C. No measured shift was compared for Ga.", "limits": "There is no silicon channel, gate metal or fixed charge, and the layer was put at the interface by hand. The potentials have no explicit long-range electrostatics. PET-MAD's energies favour large dipoles more than r²SCAN's do, so it probably exaggerates differences between layers. The slab's free faces can set its gap. The melt's height is fixed by an assumed volume for each oxide, which the added thickness mostly repeats.", "note": "This is one small glass. Its step scatters from glass to glass by 0.6 to 1.2 V, depending on the layer, so only the mean of many is a prediction. A state's shares are as the DFT code divides it among the atoms, and another division would give other shares.", "zero_of_the_shifts": "The blank only adds HfO₂ to HfO₂, which should shift nothing, yet its vacuum step lies 0.26 ± 0.05 V from that of the stack with no layer, for an unknown cause. So the zero of these shifts is unsure by about that much, and those from the blank were mostly more negative than the measured ones.", "threshold_shift_of_all_cells_V": {"mean": 0.051, "standard_error": 0.082, "cells": 126, "mean_from_the_stack_with_no_layer": 0.314}, "r2SCAN": {"vacuum_step_hafnia_less_silica_eV": -1.509, "slab_gap_eV": 3.961, "highest_filled_state_shares": {"O": 0.95, "Si": 0.01, "Hf": 0.03, "C": 0.0, "Ga": 0.01}, "lowest_empty_state_shares": {"O": 0.38, "Si": 0.0, "Hf": 0.62, "C": 0.0, "Ga": 0.0}, "threshold_shift_V": -0.168, "largest_force_left_eV_per_angstrom": 2.762, "dopants": {"C": {"effective_coordination_number": 2.5, "oxygen_bond_angstrom": 1.233, "share_of_its_oxygens_on_Si": 0.0, "share_of_its_oxygens_on_Hf": 0.4}, "Ga": {"effective_coordination_number": 4.32, "oxygen_bond_angstrom": 1.894, "share_of_its_oxygens_on_Si": 0.27, "share_of_its_oxygens_on_Hf": 0.68}}, "Si_O_Si_bridges": 44, "oxygens_on_one_Si": 8, "O_O_bonds": 0}, "structure_from_the_learned_potentials": {"cell_angstrom": [10.5, 10.5, 29.0], "elements": "O O O O Si O O Si Si Si O O Si O O O O Si Si O O O O O Si Si O Si O O O O O Si Si Si O Si Si Si Si O O O O O O Si O O O O O O O O O O Si Si Si O O Si O O Si O O O Si O O O Hf O O Hf O O O Hf O O Hf O Hf Hf O O O O Hf Hf Hf O O O Hf Hf O O O O O O O Hf Hf Hf Hf O O Hf Hf O O O O Hf O O Hf Hf O Hf O Hf O O O Hf O O O O O O Hf O O O O O O C O Ga O Ga C O O Ga O Ga O O Ga O O Ga O O O", "tags": "010010111110011101101110100110101000000001110010011010100001000001101110212112121222212221121112211222222211111112221111121121121212121222221211111111111111111111111", "positions_angstrom": [[6.782, 2.084, 7.494], [8.889, 5.706, 10.154], [2.41, 1.189, 8.291], [6.141, 0.869, 5.254], [1.139, 6.881, 11.218], [6.708, 7.78, 6.523], [5.046, 7.909, 11.844], [10.29, 1.91, 11.073], [10.208, 4.822, 9.768], [5.483, 9.098, 12.862], [2.645, 3.544, 12.76], [4.824, 8.987, 5.375], [7.979, 6.825, 6.941], [4.918, 2.516, 11.962], [4.817, 6.169, 9.778], [0.034, 7.715, 10.295], [10.348, 5.186, 8.176], [2.318, 0.513, 9.763], [8.981, 7.308, 9.846], [9.706, 1.882, 7.897], [1.268, 1.303, 10.719], [6.992, 8.735, 13.351], [7.284, 3.83, 11.393], [5.014, 4.557, 7.691], [5.09, 1.117, 11.11], [10.426, 5.354, 6.561], [1.465, 5.712, 6.109], [1.803, 3.889, 14.099], [2.067, 9.456, 9.36], [2.702, 5.34, 8.386], [10.062, 3.301, 10.251], [10.083, 3.88, 6.004], [9.921, 2.007, 12.641], [9.359, 0.531, 8.731], [7.016, 2.098, 5.881], [4.957, 0.007, 5.982], [5.346, 5.989, 5.433], [6.513, 0.741, 8.351], [1.21, 9.049, 8.014], [5.143, 7.518, 6.042], [9.977, 2.309, 6.35], [8.063, 8.097, 10.942], [9.493, 9.252, 12.904], [0.947, 5.355, 10.674], [9.336, 6.486, 6.065], [7.905, 10.429, 8.37], [3.681, 0.588, 10.582], [2.366, 6.455, 7.26], [0.948, 1.643, 6.015], [5.675, 0.015, 12.108], [6.065, 1.238, 9.824], [7.331, 5.355, 7.13], [0.92, 7.04, 12.809], [8.602, 1.874, 5.541], [3.75, 3.778, 10.126], [1.222, 7.476, 7.805], [6.362, 3.542, 5.481], [3.753, 7.246, 6.906], [2.174, 0.802, 6.695], [4.231, 6.684, 11.22], [5.979, 4.816, 6.411], [10.334, 9.829, 8.29], [5.356, 10.391, 7.58], [4.13, 4.898, 9.008], [1.809, 9.721, 6.667], [2.713, 7.193, 10.983], [3.916, 3.795, 11.763], [3.577, 0.885, 5.875], [9.309, 0.856, 10.306], [4.382, 5.316, 12.15], [8.306, 8.175, 12.568], [8.545, 7.534, 8.26], [7.671, 5.523, 21.919], [4.519, 1.56, 18.004], [2.419, 6.642, 22.216], [2.51, 6.868, 20.072], [4.572, 6.7, 17.936], [9.421, 1.391, 22.217], [0.078, 9.194, 17.942], [7.669, 8.05, 21.727], [9.478, 6.708, 20.04], [4.169, 4.059, 23.316], [4.161, 2.802, 21.733], [5.92, 8.015, 23.679], [2.419, 1.394, 22.217], [0.149, 1.46, 17.738], [5.921, 6.641, 22.211], [4.168, 9.308, 23.314], [2.422, 5.208, 23.746], [2.582, 4.798, 15.2], [2.543, 1.972, 17.162], [0.666, 8.049, 21.73], [7.759, 7.824, 19.586], [0.687, 8.197, 16.444], [6.029, 10.496, 18.578], [5.922, 5.207, 23.739], [0.667, 2.8, 21.735], [4.49, 9.279, 14.108], [9.119, 0.138, 17.435], [5.92, 1.391, 22.216], [9.42, 2.764, 23.687], [2.417, 8.016, 23.685], [5.919, 10.455, 23.742], [2.42, 10.457, 23.743], [4.169, 0.276, 21.924], [7.669, 2.799, 21.732], [5.979, 1.448, 20.085], [9.073, 5.171, 17.161], [7.455, 2.786, 19.532], [0.634, 2.523, 19.469], [4.311, 7.926, 19.559], [6.377, 9.688, 16.743], [9.329, 1.902, 20.088], [0.669, 9.304, 23.314], [7.67, 9.304, 23.312], [9.42, 10.454, 23.744], [5.672, 3.903, 19.877], [5.832, 7.404, 15.658], [6.043, 6.621, 19.978], [4.523, 8.845, 16.027], [4.176, 9.371, 18.219], [7.67, 0.274, 21.925], [3.011, 5.769, 16.878], [3.859, 3.03, 19.543], [9.419, 8.012, 23.682], [0.835, 5.834, 19.604], [7.974, 7.024, 17.64], [7.671, 4.057, 23.312], [7.572, 1.467, 18.005], [9.419, 5.206, 23.741], [8.95, 9.135, 15.882], [0.67, 4.056, 23.319], [3.816, 0.482, 16.15], [5.919, 2.767, 23.684], [7.399, 4.454, 18.15], [0.67, 0.273, 21.924], [0.672, 5.521, 21.926], [2.418, 2.766, 23.689], [9.422, 6.64, 22.212], [4.161, 8.051, 21.73], [5.988, 9.045, 19.94], [4.169, 5.525, 21.924], [8.087, 9.628, 18.838], [2.021, 4.128, 19.654], [9.135, 3.929, 15.752], [7.432, 3.529, 12.488], [8.583, 6.71, 13.201], [9.726, 10.15, 14.393], [2.387, 1.621, 20.044], [10.185, 6.221, 13.856], [3.638, 1.305, 17.071], [10.086, 6.62, 15.708], [1.214, 2.505, 14.785], [7.381, 8.138, 16.206], [1.224, 6.289, 17.694], [9.726, 2.84, 14.332], [0.303, 4.473, 13.717], [0.936, 9.986, 15.375], [1.109, 1.238, 16.095], [4.058, 4.312, 17.898], [10.143, 4.288, 18.685], [5.714, 5.256, 18.581], [9.441, 1.19, 15.344], [7.593, 3.234, 13.611], [2.735, 7.742, 16.188]]}, "structure_after_r2SCAN": {"cell_angstrom": [10.5, 10.5, 29.0], "elements": "O O O O Si O O Si Si Si O O Si O O O O Si Si O O O O O Si Si O Si O O O O O Si Si Si O Si Si Si Si O O O O O O Si O O O O O O O O O O Si Si Si O O Si O O Si O O O Si O O O Hf O O Hf O O O Hf O O Hf O Hf Hf O O O O Hf Hf Hf O O O Hf Hf O O O O O O O Hf Hf Hf Hf O O Hf Hf O O O O Hf O O Hf Hf O Hf O Hf O O O Hf O O O O O O Hf O O O O O O C O Ga O Ga C O O Ga O Ga O O Ga O O Ga O O O", "tags": "010010111110011101101110100110101000000001110010011010100001000001101110212112121222212221121112211222222211111112221111121121121212121222221211111111111111111111111", "positions_angstrom": [[6.782, 2.084, 7.494], [8.948, 5.703, 10.172], [2.41, 1.189, 8.291], [6.141, 0.869, 5.254], [1.188, 6.904, 11.155], [6.708, 7.78, 6.523], [5.16, 7.841, 11.802], [10.323, 1.847, 11.046], [10.249, 4.811, 9.77], [5.544, 9.064, 12.798], [2.629, 3.388, 12.539], [4.824, 8.987, 5.375], [7.979, 6.825, 6.941], [4.988, 2.509, 11.941], [4.822, 6.158, 9.766], [0.051, 7.717, 10.256], [10.348, 5.186, 8.176], [2.356, 0.488, 9.742], [9.002, 7.297, 9.81], [9.706, 1.882, 7.897], [1.275, 1.256, 10.668], [7.094, 8.81, 13.272], [6.877, 4.182, 10.902], [5.014, 4.557, 7.691], [5.124, 1.109, 11.095], [10.426, 5.354, 6.561], [1.465, 5.712, 6.109], [1.799, 3.83, 13.84], [2.094, 9.437, 9.348], [2.702, 5.34, 8.386], [10.068, 3.315, 10.382], [10.083, 3.88, 6.004], [10.016, 1.698, 12.651], [9.359, 0.531, 8.731], [7.016, 2.098, 5.881], [4.957, 0.007, 5.982], [5.346, 5.989, 5.433], [6.513, 0.741, 8.351], [1.21, 9.049, 8.014], [5.143, 7.518, 6.042], [9.977, 2.309, 6.35], [8.011, 8.096, 10.807], [9.573, 9.239, 12.561], [1.018, 5.372, 10.61], [9.336, 6.486, 6.065], [7.905, 10.429, 8.37], [3.699, 0.605, 10.581], [2.366, 6.455, 7.26], [0.948, 1.643, 6.015], [5.706, -0.022, 12.047], [6.087, 1.253, 9.815], [7.331, 5.355, 7.13], [0.938, 7.018, 12.746], [8.602, 1.874, 5.541], [3.795, 3.725, 10.064], [1.222, 7.476, 7.805], [6.362, 3.542, 5.481], [3.753, 7.246, 6.906], [2.174, 0.802, 6.695], [4.258, 6.666, 11.209], [5.979, 4.816, 6.411], [10.334, 9.829, 8.29], [5.356, 10.391, 7.58], [4.13, 4.898, 9.008], [1.809, 9.721, 6.667], [2.761, 7.239, 10.971], [3.955, 3.748, 11.688], [3.577, 0.885, 5.875], [9.284, 0.866, 10.295], [4.336, 5.279, 12.117], [8.341, 8.208, 12.404], [8.545, 7.534, 8.26], [7.904, 5.338, 21.405], [4.835, 1.514, 17.466], [2.652, 6.457, 21.702], [2.728, 6.693, 19.521], [4.674, 6.805, 17.37], [9.654, 1.205, 21.703], [0.331, 9.111, 17.319], [7.902, 7.864, 21.213], [9.667, 6.549, 19.5], [4.402, 3.873, 22.802], [4.394, 2.617, 21.219], [6.153, 7.83, 23.165], [2.652, 1.208, 21.703], [0.486, 1.309, 17.206], [6.154, 6.456, 21.697], [4.402, 9.122, 22.8], [2.655, 5.023, 23.232], [2.633, 4.771, 14.838], [2.847, 2.294, 16.963], [0.9, 7.863, 21.216], [7.97, 7.748, 19.053], [0.765, 8.289, 15.706], [6.302, 10.403, 18.098], [6.156, 5.021, 23.226], [0.901, 2.614, 21.221], [4.497, 9.208, 13.985], [9.346, 0.104, 16.888], [6.154, 1.206, 21.702], [9.654, 2.578, 23.174], [2.65, 7.83, 23.171], [6.153, 10.27, 23.228], [2.654, 10.272, 23.23], [4.402, 0.091, 21.41], [7.902, 2.614, 21.218], [6.245, 1.312, 19.604], [9.368, 5.249, 16.905], [7.73, 2.696, 19.042], [0.867, 2.331, 18.989], [4.494, 7.859, 19.079], [6.493, 9.578, 16.266], [9.587, 1.629, 19.579], [0.903, 9.119, 22.8], [7.904, 9.118, 22.799], [9.654, 10.268, 23.23], [5.914, 3.747, 19.392], [6.015, 7.222, 15.236], [6.202, 6.505, 19.455], [4.701, 8.535, 15.83], [4.357, 9.376, 17.829], [7.904, 0.089, 21.412], [3.06, 5.709, 16.513], [4.077, 2.934, 19.074], [9.652, 7.827, 23.168], [1.038, 5.625, 19.19], [8.124, 6.992, 17.147], [7.905, 3.872, 22.798], [7.79, 1.405, 17.524], [9.652, 5.021, 23.228], [9.114, 9.126, 15.35], [0.904, 3.87, 22.805], [3.513, 0.498, 15.894], [6.152, 2.581, 23.17], [7.669, 4.449, 17.805], [0.904, 0.087, 21.41], [0.905, 5.336, 21.412], [2.652, 2.581, 23.175], [9.655, 6.455, 21.698], [4.394, 7.866, 21.216], [6.232, 8.912, 19.428], [4.402, 5.34, 21.411], [8.308, 9.539, 18.292], [2.264, 3.966, 19.225], [9.215, 4.002, 15.51], [7.422, 3.94, 11.918], [8.563, 6.723, 13.011], [9.823, 10.482, 13.789], [2.66, 1.452, 19.562], [10.133, 6.076, 13.588], [3.77, 1.414, 16.762], [10.158, 6.585, 15.364], [1.245, 2.506, 14.645], [7.573, 8.089, 15.611], [1.195, 5.868, 17.231], [9.773, 2.802, 14.255], [0.29, 4.35, 13.403], [0.989, 10.139, 14.747], [1.658, 1.095, 15.737], [4.33, 4.38, 17.504], [10.265, 4.048, 18.455], [5.951, 5.166, 18.118], [9.17, 1.191, 15.021], [7.921, 3.681, 12.959], [2.747, 7.625, 15.798]]}, "run_times": ["melt and quench of 2 cells with the learned potential PET-MAD, 64 runs (165 atoms): 2,053 to 5,381 s each on 4 vCPUs (AMD EPYC, Intel Xeon).", "r²SCAN relaxation, 126 runs (165 atoms): 139 to 1,157 s each on 16 vCPUs (AMD EPYC, Intel Xeon).", "HSE06 single point, 4 runs (165 atoms): 400 to 751 s each on 16 vCPUs (AMD EPYC, Intel Xeon)."]}